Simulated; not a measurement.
{"formula": "CoPtSn4", "space_group": "P4/mmm", "property": "optical response and colour of a metal", "method": {"name": "r²SCAN", "program": "dft", "known_error": "In our tests on 21 metals, its reflectance near 633 nm missed the measured one by 4 percentage points in the median, but by 19 to 28 in copper, TiN and AuAl₂, and in an earlier test by 38 in VN."}, "notes": ["The spectrum is that of independent particles, without local fields or spin–orbit coupling. The free electrons' damping isn't calculated, but taken as 0.1 eV. The transitions between bands are smeared by 0.1 eV, and their lifetimes, which would smooth peaks and dips, are left out.", "A reflectance is a flat surface's at normal incidence, and the colour is that of its mirror reflection in daylight. They and ε are means over polarisations. The film is free-standing and has that mean ε, and the sunlight is AM1.5G. The sphere is far smaller than the wavelength, and a value for a range is a mean over photon energy.", "The lowest plasmon is taken as the first energy at which ε₁ rises through zero with an ε₂ under 2, or under 5 if that zero is sharp. The strongest peak of energy loss can lie far higher. Over 8 eV ε₁ often grazes zero, so the plasmon can be many eV wide, and another zero could have counted. Its energy hasn't been tested against measurement.", "The remaining notes are on the crystal's structure and ground state.", "r²SCAN puts the magnetic metals Cr, Fe and Co too low in energy beside many of their compounds, so one that has been made can seem unstable, most of all where that element is among its competing phases. r²SCAN puts grey tin, the reference for Sn, about 0.1 eV per atom too far below white tin, the metal (against the real difference in Mehl et al., arXiv:2010.07168). So a metal's formation energy can be about 0.1 eV too high for each Sn atom, as our fit to measured intermetallics also finds, with a wide scatter. That changes its energy above the hull only where elemental Sn is a competing phase."], "values": {"unscreened_plasma_energy_of_free_electrons_eV": 4.84, "least_unscreened_plasma_energy_over_polarisations_eV": 4.33, "polarisation_of_plasmon_and_onset": "across c", "lowest_plasmon_eV": 14.83, "interband_onset_eV": null, "reflectance_percent": {"450 nm": 54, "550 nm": 57, "633 nm": 56, "650 nm": 55}, "permittivity_at_633_nm": {"ε1": 5.4, "ε2": 27}, "interband_ε2": {"0.5 eV": 42, "0.75 eV": 25, "1 eV": 25, "1.25 eV": 20, "1.5 eV": 21, "2 eV": 27, "3 eV": 16, "5 eV": 8.6}, "colour_CIELAB": {"L*": 80, "a*": -1, "b*": 3, "C*": 3}, "sunlight_absorbed_by_an_opaque_piece_percent": 42, "daylight_through_a_10_nm_film_percent": 18, "width_of_hyperbolic_range_eV": 0.0, "absorption_of_a_small_sphere_in_water_um2_per_um3": {"400 to 700 nm": 12, "700 to 1350 nm": 5.5}, "mean_interband_ε2_from_800_to_2500_nm": 25}, "structure": {"cell": {"a": 4.438, "c": 6.372}, "sites": [["Co", "1a", 0, 0, 0], ["Pt", "1d", 0.5, 0.5, 0.5], ["Sn", "4i", 0, 0.5, 0.2375]], "relaxed_in": "r²SCAN", "starting_structure": "a calculated one from the Open Quantum Materials Database"}, "ground_state": {"method": "r²SCAN", "program": "dft", "energy_above_hull_meV_per_atom": 22, "magnetic_order": "none"}, "notes_on_the_results": {"notes": ["The free electrons' plasma energy is 4.84 eV (5.1 across c and 4.3 along c). The plasmon is given for light polarised across c, where the crystal conducts best. That polarisation's ε₁ first rises through zero at 1.29 eV, but with an ε₂ of 20 that is too damped to count as a plasmon. The lowest zero that is sharp, or has little loss, is the plasmon at 14.83 eV.", "Up to 8 eV, the mean ε₂ of the transitions between bands has local peaks of 27 at 2.0 eV and 20 at 3.6 eV. For light polarised across c, the ε₂ of the transitions between bands is already over 1 at 0.3 eV, the lowest energy that is looked at, so no onset is given. A clear window, in which it stays under 1 just above the plasmon, is looked for only where the plasmon lies under 5 eV.", "The absorption of a small sphere of it in water has no strong, clear peak between 0.5 and 5 eV, but rises to 62 μm² per μm³ by 5 eV. The sphere's plasmon needs ε₁ near −3.5 and a small ε₂.", "From 2.66 eV to 3.53 eV, ε₁ is negative for one polarisation and positive for another, and that is the widest of several such stretches. But to count as hyperbolic it has to be larger in size than ε₂ in both, and no such range is 0.05 eV wide. Within that stretch it comes nearest at 3.40 eV, where ε is 3.7 + 18i across c and −3.3 + 14i along c.", "The remaining notes are on the crystal's structure and ground state.", "Another structure of this formula, one built by analogy with a form of CoNiSi₄, in space group R-3m, lies 8 meV per atom below the crystal."]}, "run_times": {"this_property": ["r²SCAN single point with independent-particle optics (6 atoms, 490 k-points, 245-point k-mesh for the optics, 94 bands, k·p interpolation between the k-points): 48 s on 4 vCPUs (Intel Xeon 6975P-C)."]}}